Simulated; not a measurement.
{"series": "Ions by the loss of X from Ir(chd)X, in the gas", "what_changes": "the ligand X", "about": "These values are gathered from the members' own records, and the series may have further members that aren't given here. A pair of members is compared in the methods that have both. The methods disagree on it if two put it in opposite orders, each by more than any stated margin, and it's otherwise too close to tell if one is within that margin. Signs are counted likewise. A percentage is null where the mean size is within the margin. Agreement between methods doesn't show that they're right.", "quantities": [{"quantity": "the threshold at 0 K of dissociative attachment, with the electron on what is lost, in eV", "methods_and_checks": ["A threshold is the least energy that an electron has to bring for the parts at rest, with no barrier or resonance calculated, and a negative one means that the step gives out energy. Single points in PySCF, in a triple-zeta basis with diffuse functions (quadruple zeta for CCSD(T)), on ωB97X-D3(BJ) structures, with a shared spin–orbit shift and, unless the value is vertical, zero-point energy. A member may never have been made. Each ion has the lowest form that any start reached. Other isomers weren't searched for, and may lie lower. Thresholds of attachment aren't checked against measurements."], "members": [{"member": "e⁻ + IrCp(chd) → Ir(chd) + Cp⁻ (X = Cp)", "ωB97M-V": 3.79, "PBE0-D3(BJ)": 3.72, "r²SCAN-D4": 3.52, "B2GP-PLYP-D3(BJ)": 3.87}, {"member": "e⁻ + Ir(MeCp)(chd) → Ir(chd) + MeCp⁻ (X = MeCp, methylcyclopentadienyl)", "ωB97M-V": 3.97, "PBE0-D3(BJ)": 3.89, "r²SCAN-D4": 3.68, "B2GP-PLYP-D3(BJ)": 4.07}, {"member": "e⁻ + IrH(chd) → Ir(chd) + H⁻ (X = H)", "ωB97M-V": 3.05, "PBE0-D3(BJ)": 3.12, "r²SCAN-D4": 3.04, "B2GP-PLYP-D3(BJ)": 3.22, "CCSD(T)": 3.03}, {"member": "e⁻ + Ir(acac)(chd) → Ir(chd) + acac⁻ (X = acac, acetylacetonato)", "ωB97M-V": 2.52, "PBE0-D3(BJ)": 2.46, "r²SCAN-D4": 2.45, "B2GP-PLYP-D3(BJ)": 2.59}], "agreement": {"margin": 0.05, "all methods": {"on_each_member's_sign": {"agree": 4, "disagree": 0}, "on_each_pair's_order": {"agree": 6, "disagree": 0}}, "PBE0-D3(BJ) against ωB97M-V": {"on_each_member's_sign": {"agree": 4, "disagree": 0}, "on_each_pair's_order": {"agree": 6, "disagree": 0}, "mean_difference": -0.035, "mean_absolute_difference_as_percent_of_the_mean_size": 2.1, "mean_absolute_difference_in_changes_between_members_as_percent_of_their_mean_size": 9.0}, "r²SCAN-D4 against ωB97M-V": {"on_each_member's_sign": {"agree": 4, "disagree": 0}, "on_each_pair's_order": {"agree": 6, "disagree": 0}, "mean_difference": -0.16, "mean_absolute_difference_as_percent_of_the_mean_size": 4.8, "mean_absolute_difference_in_changes_between_members_as_percent_of_their_mean_size": 20.4}, "B2GP-PLYP-D3(BJ) against ωB97M-V": {"on_each_member's_sign": {"agree": 4, "disagree": 0}, "on_each_pair's_order": {"agree": 6, "disagree": 0}, "mean_difference": 0.105, "mean_absolute_difference_as_percent_of_the_mean_size": 3.2, "mean_absolute_difference_in_changes_between_members_as_percent_of_their_mean_size": 6.3}}}, {"quantity": "the threshold at 0 K of dissociative ionisation, in eV", "methods_and_checks": ["A threshold is the least energy that an electron has to bring for the parts at rest, with no barrier or resonance calculated, and a negative one means that the step gives out energy. Single points in PySCF, in a triple-zeta basis with diffuse functions (quadruple zeta for CCSD(T)), on ωB97X-D3(BJ) structures, with a shared spin–orbit shift and, unless the value is vertical, zero-point energy. A member may never have been made. Each ion has the lowest form that any start reached. Other isomers weren't searched for, and may lie lower. The check that follows covers only the members that are marked as within it. On 16 measured thresholds of dissociative ionisation (of halomethanes, three hydrides and three carbonyls), ωB97M-V is off by a mean of 0.25 eV (2.1%), which passes the limit of 3% that was set beforehand, as do its trends."], "members": [{"member": "e⁻ + IrCp(chd) → Ir(chd)⁺ + Cp + 2 e⁻ (X = Cp)", "ωB97M-V": 11.54, "PBE0-D3(BJ)": 11.47, "r²SCAN-D4": 11.38, "B2GP-PLYP-D3(BJ)": 11.68}, {"member": "e⁻ + Ir(MeCp)(chd) → Ir(chd)⁺ + MeCp + 2 e⁻ (X = MeCp, methylcyclopentadienyl)", "ωB97M-V": 11.54, "PBE0-D3(BJ)": 11.45, "r²SCAN-D4": 11.35, "B2GP-PLYP-D3(BJ)": 11.7}, {"member": "e⁻ + IrH(chd) → Ir(chd)⁺ + H + 2 e⁻ (X = H)", "ωB97M-V": 9.79, "PBE0-D3(BJ)": 9.72, "r²SCAN-D4": 9.89, "B2GP-PLYP-D3(BJ)": 9.7, "CCSD(T)": 9.84}, {"member": "e⁻ + Ir(acac)(chd) → Ir(chd)⁺ + acac + 2 e⁻ (X = acac, acetylacetonato)", "ωB97M-V": 11.2, "PBE0-D3(BJ)": 11.16, "r²SCAN-D4": 11.32, "B2GP-PLYP-D3(BJ)": 11.38}], "agreement": {"margin": 0.05, "all methods": {"on_each_member's_sign": {"agree": 4, "disagree": 0}, "on_each_pair's_order": {"agree": 4, "disagree": 0, "too_close_to_tell": 2}}, "PBE0-D3(BJ) against ωB97M-V": {"on_each_member's_sign": {"agree": 4, "disagree": 0}, "on_each_pair's_order": {"agree": 5, "disagree": 0, "too_close_to_tell": 1}, "mean_difference": -0.0675, "mean_absolute_difference_as_percent_of_the_mean_size": 0.6, "mean_absolute_difference_in_changes_between_members_as_percent_of_their_mean_size": 2.7}, "r²SCAN-D4 against ωB97M-V": {"on_each_member's_sign": {"agree": 4, "disagree": 0}, "on_each_pair's_order": {"agree": 4, "disagree": 0, "too_close_to_tell": 2}, "mean_difference": -0.0325, "mean_absolute_difference_as_percent_of_the_mean_size": 1.3, "mean_absolute_difference_in_changes_between_members_as_percent_of_their_mean_size": 21.3}, "B2GP-PLYP-D3(BJ) against ωB97M-V": {"on_each_member's_sign": {"agree": 4, "disagree": 0}, "on_each_pair's_order": {"agree": 5, "disagree": 0, "too_close_to_tell": 1}, "mean_difference": 0.0975, "mean_absolute_difference_as_percent_of_the_mean_size": 1.3, "mean_absolute_difference_in_changes_between_members_as_percent_of_their_mean_size": 14.8}}}, {"quantity": "the threshold at 0 K of dissociative attachment, with the electron on what remains, in eV", "methods_and_checks": ["A threshold is the least energy that an electron has to bring for the parts at rest, with no barrier or resonance calculated, and a negative one means that the step gives out energy. Single points in PySCF, in a triple-zeta basis with diffuse functions (quadruple zeta for CCSD(T)), on ωB97X-D3(BJ) structures, with a shared spin–orbit shift and, unless the value is vertical, zero-point energy. A member may never have been made. Each ion has the lowest form that any start reached. Other isomers weren't searched for, and may lie lower. Thresholds of attachment aren't checked against measurements."], "members": [{"member": "e⁻ + IrCp(chd) → Ir(chd)⁻ + Cp (X = Cp)", "ωB97M-V": 4.88, "PBE0-D3(BJ)": 4.77, "r²SCAN-D4": 4.48, "B2GP-PLYP-D3(BJ)": 5.06}, {"member": "e⁻ + Ir(MeCp)(chd) → Ir(chd)⁻ + MeCp (X = MeCp, methylcyclopentadienyl)", "ωB97M-V": 4.88, "PBE0-D3(BJ)": 4.75, "r²SCAN-D4": 4.45, "B2GP-PLYP-D3(BJ)": 5.08}, {"member": "e⁻ + IrH(chd) → Ir(chd)⁻ + H (X = H)", "ωB97M-V": 3.12, "PBE0-D3(BJ)": 3.02, "r²SCAN-D4": 2.99, "B2GP-PLYP-D3(BJ)": 3.08, "CCSD(T)": 3.02}, {"member": "e⁻ + Ir(acac)(chd) → Ir(chd)⁻ + acac (X = acac, acetylacetonato)", "ωB97M-V": 4.54, "PBE0-D3(BJ)": 4.46, "r²SCAN-D4": 4.43, "B2GP-PLYP-D3(BJ)": 4.75}], "agreement": {"margin": 0.05, "all methods": {"on_each_member's_sign": {"agree": 4, "disagree": 0}, "on_each_pair's_order": {"agree": 3, "disagree": 0, "too_close_to_tell": 3}}, "PBE0-D3(BJ) against ωB97M-V": {"on_each_member's_sign": {"agree": 4, "disagree": 0}, "on_each_pair's_order": {"agree": 5, "disagree": 0, "too_close_to_tell": 1}, "mean_difference": -0.105, "mean_absolute_difference_as_percent_of_the_mean_size": 2.4, "mean_absolute_difference_in_changes_between_members_as_percent_of_their_mean_size": 2.8}, "r²SCAN-D4 against ωB97M-V": {"on_each_member's_sign": {"agree": 4, "disagree": 0}, "on_each_pair's_order": {"agree": 3, "disagree": 0, "too_close_to_tell": 3}, "mean_difference": -0.267, "mean_absolute_difference_as_percent_of_the_mean_size": 6.1, "mean_absolute_difference_in_changes_between_members_as_percent_of_their_mean_size": 21.9}, "B2GP-PLYP-D3(BJ) against ωB97M-V": {"on_each_member's_sign": {"agree": 4, "disagree": 0}, "on_each_pair's_order": {"agree": 5, "disagree": 0, "too_close_to_tell": 1}, "mean_difference": 0.137, "mean_absolute_difference_as_percent_of_the_mean_size": 3.6, "mean_absolute_difference_in_changes_between_members_as_percent_of_their_mean_size": 13.7}}}]}